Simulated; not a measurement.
{"formula": "VSI", "space_group": "P2_1/m", "property": "Bader charges", "method": {"name": "r²SCAN+rVV10, with Bader's analysis of the density", "program": "our DFT code", "known_error": "In our tests on over 100 crystals, our DFT code's and VASP's mean charges of an element differed by 0.01 e in the median, and by about 0.3 e at most, in perchlorates, where our DFT code's match a calculation with all the electrons."}, "notes": ["A Bader charge is not an oxidation state: in a salt it's usually smaller, and in an alloy it also counts how the atoms share the space.", "Our own script averages the atoms' charges, and gives any maximum of the density on a bond between two like atoms of a non-metal or metalloid to those atoms.", "Electrons between the atoms, as in an electride, count as an atom's unless the density has a maximum there.", "The values leave out spin–orbit coupling.", "The remaining notes are on the crystal's structure and ground state.", "Without a U, r²SCAN+rVV10 can turn an insulating oxide or halide with moments into a metal.", "r²SCAN+rVV10 can give a metal moments that are too large, or that the real one lacks, and can choose the wrong order.", "r²SCAN's large moments on V made several metals' volumes over 5% too large in our tests."], "structure": {"cell": {"a": 3.784, "b": 4.704, "c": 8.602, "beta": 92.73}, "sites": [["V", "2e", 0.2057, 0.25, 0.1016], ["S", "2e", 0.6983, 0.25, 0.9259], ["I", "2e", 0.7377, 0.25, 0.3382]], "relaxed_in": "r²SCAN+rVV10", "starting_structure": "a calculated one from the Alexandria database"}, "values": {"mean_charges_e": {"V": 1.46, "S": -1.02, "I": -0.44}, "mean_basin_volumes_Å3": {"V": 10.3, "S": 23.4, "I": 42.8}}, "ground_state": {"method": "r²SCAN+rVV10", "program": "our DFT code", "energy_above_hull_meV_per_atom": 43, "magnetic_order": "ferromagnetic"}, "run_times": {"this_property": ["Our DFT code, r²SCAN+rVV10 single point with Bader charges (6 atoms, 640 k-points, spin-polarised): 36 s on 16 vCPUs (Intel Xeon)."]}}